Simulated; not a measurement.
{"formula": "CaCuHg2F8", "space_group": "P-1", "property": "relaxed structure and formation energy", "method": {"name": "r²SCAN", "program": "our DFT code", "known_error": "On oxides and halides in our tests, it missed measured formation enthalpies by 0.07 eV per atom and volumes by 1% on average. Its competing phases and elements may have used any of our builds. Put on one zero, their energies agreed within 0.13 meV per atom in nine of ten, but about one magnetic run in fifty ended in another state."}, "notes": ["A learned potential took the relaxation's first steps, and DFT finished it. No distortion of lower symmetry was looked for, except any that an order of spins or orbitals brings, so the crystal may be unstable against one.", "The values with spin–orbit coupling rest on a further run, with no atom moved and the spins started along c. All the others leave it out. In our tests on six compounds, our DFT code and VASP differed by 0.01 eV per atom on average in the coupling's effect on the formation energy.", "The hull is built from a list of measured and predicted phases of these elements, in the same method. Most of those were relaxed by a learned potential and then loosely by DFT, which in a few left the potential's cell as it was.", "In our tests the cohesive energies of 22 transition metals missed by 0.4 eV per atom on average, and a compound carries its elements' errors in proportion.", "A label such as F1 counts that element's sites, in the structure's order.", "The formation energy is relative to fcc Ca, fcc Cu, solid Hg and F₂ molecules.", "Our list of phases has no other structure of this formula, so none was compared.", "r²SCAN can choose the wrong magnetic order, or give one to a crystal that really has none."], "caution": "Some of these results are doubtful; see the notes after them.", "structure": {"cell": {"a": 3.891, "b": 5.453, "c": 7.749, "alpha": 84.19, "beta": 89.03, "gamma": 85.85}, "sites": [["Ca", "1a", 0, 0, 0], ["Cu", "1b", 0, 0, 0.5], ["Hg", "2i", 0.4902, 0.4712, 0.256], ["F", "2i", 0.0322, 0.3162, 0.7743], ["F", "2i", 0.0448, 0.1634, 0.2755], ["F", "2i", 0.3988, 0.771, 0.4789], ["F", "2i", 0.4974, 0.7599, 0.9799]], "relaxed_in": "r²SCAN", "before_relaxation": {"source": "a calculated one from the Alexandria database", "space_group": "P-1", "cell": {"a": 3.978, "b": 5.564, "c": 7.889, "alpha": 83.79, "beta": 89.09, "gamma": 85.79}, "sites": [["Ca", "1a", 0, 0, 0], ["Cu", "1b", 0, 0, 0.5], ["Hg", "2i", 0.4887, 0.4696, 0.2541], ["F", "2i", 0.0319, 0.3243, 0.7813], ["F", "2i", 0.0499, 0.1547, 0.2751], ["F", "2i", 0.3868, 0.7658, 0.4817], ["F", "2i", 0.4922, 0.7635, 0.9778]]}}, "values": {"formation_energy_eV_per_atom": -2.299, "energy_above_hull_meV_per_atom": 37, "cohesive_energy_eV_per_atom": 3.46, "band_gap_eV": 1.91, "gap_is_direct": true, "least_direct_gap_eV": 1.91, "density_g_per_cm3": 6.69, "volume_Å3_per_atom": 13.59, "magnetic_order": "ferromagnetic", "kind_of_order_is_decided_in_this_method": false, "net_moment_μB_per_formula_unit": 1.0, "formation_energy_with_spin_orbit_eV_per_atom": -2.289, "band_gap_with_spin_orbit_eV": 1.89, "dimensions_of_bonding": 3, "is_polar": false, "nearest_neighbours_Å": {"Cu–F": 1.88, "Hg–F": 2.26, "Ca–F": 2.27}, "neighbours": {"Ca": "8 F at 2.27 to 2.45 Å [CaF₈ cube]", "Cu": "6 F (2 at 1.88, 2 at 1.94 and 2 at 2.74 Å) [CuF₄ square, angles 85 to 95°; 2 more F at 2.88 Å]", "Hg": "8 F at 2.26 to 2.63 Å [distorted HgF₈ cube]", "F1": "2 Hg at 2.26 and 2.27 Å and 1 Ca at 2.34 Å", "F2": "1 Cu at 1.88 Å, 1 Ca at 2.41 Å and 2 Hg at 2.49 and 2.63 Å", "F3": "2 Cu at 1.94 and 2.74 Å and 2 Hg at 2.36 and 2.50 Å", "F4": "2 Ca at 2.27 and 2.45 Å and 2 Hg at 2.32 and 2.53 Å"}, "shortest_distances_of_other_pairs_Å": {"Cu–Hg": 3.54, "Ca–Hg": 3.75, "Hg–Hg": 3.83, "Ca–Cu": 3.87, "Ca–Ca": 3.89, "Cu–Cu": 3.89}, "lowest_mixture_of_other_formulas": [{"formula": "HgF2", "space_group": "Fm-3m", "share_of_atoms": 0.5, "formation_energy_eV_per_atom": -1.614, "structure_is_from": "the Materials Project"}, {"formula": "CaCuF4", "space_group": "I4/mcm", "share_of_atoms": 0.5, "formation_energy_eV_per_atom": -3.06, "structure_is_from": "the Materials Project"}], "energy_above_that_mixture_meV_per_atom": 37}, "notes_on_the_results": {"notes": ["Another state ties with parallel spins, which are shown by convention.", "Through its 8 F, Ca shares edges with 2 Ca and 8 Hg, and corners with 2 Cu. Through its 6 F, Cu shares edges with 2 Cu and 4 Hg, and corners with 2 Ca and 4 Hg. Through its 8 F, Hg shares edges with 4 Ca, 2 Cu and 4 Hg, and corners with 2 Cu.", "The magnetic order is undecided, since the lowest states are too close to rank with confidence.", "The gap depends on the order: in r²SCAN and on the same k-points, another state, with opposed spins and no net moment, has a gap that is 0.06 eV wider.", "The band gap is direct, at Γ. Both edges of the gap belong to the minority spin. The valence bands are as high at the zone-boundary point k = (0, 0, 0.5), to within 0.01 eV. Here k is in the reciprocal axes of the conventional cell.", "Without a U, the gap in r²SCAN of a compound with moments on an open d shell can be several times too narrow."]}, "run_times": {"relaxation_and_ground_state": ["The learned potential PET-MAD, first guess at the structure, which DFT may not use (12 atoms): 13 s on 4 vCPUs (Intel Xeon).", "Our DFT code, r²SCAN single point, 7 runs (12 atoms): from 8 s (60 k-points, light settings) to 25 s (72 k-points, spin-polarised) on 4 vCPUs (Intel Xeon), summing to 2.2 min.", "Our DFT code, r²SCAN single point, 10 runs (spin-polarised): from 7 s (24 atoms, 36 k-points, light settings) to 42 s (12 atoms, 240 k-points) on 16 vCPUs, summing to 3.1 min.", "Our DFT code, r²SCAN relaxation (12 atoms, 72 k-points, spin-polarised, 6 steps): 15 s on 16 vCPUs (Intel Xeon).", "Our DFT code, r²SCAN single point with band energies, 2 runs (12 atoms, 240 k-points, spin-polarised): 29 s (bands at 29 k-points) and 48 s (bands at 202 k-points) on 16 vCPUs (Intel Xeon).", "Our DFT code, r²SCAN single point with band energies (12 atoms, 36 k-points, bands at 18 k-points, spin-polarised): 26 s on 4 vCPUs (Intel Xeon).", "Our DFT code, r²SCAN+SOC single point with band energies (12 atoms, 36 k-points, bands at 18 k-points): 20 s on 16 vCPUs (Intel Xeon).", "Together these used 91 vCPU-minutes."]}}